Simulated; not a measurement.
{"formula": "Sc4MgRu5", "space_group": "P4/mmm", "property": "orbital make-up of the electronic states", "method": {"name": "r²SCAN, with Löwdin's projections of the states", "program": "our DFT code", "known_error": "In our tests on 61 crystals, our DFT code and VASP agreed within 0.05 eV on a centre and 1 point on a share nine times in ten, but another choice of orbitals often changes a share by 10 to 60% of itself, and typically moves a centre by 0.1 eV, or by 0.3 for an early metal's d and 0.7 for a metal's p."}, "notes": ["Our DFT code projects the states on free atoms' orbitals, made orthogonal by Löwdin's method, and our own script averages over energy, so counts and shares are approximate.", "A shell's centre is the mean energy of the middle 80% of its filled states, over all its element's atoms, and its marks are the means around their 10% and 90% points. Its count includes its share of the bonds, so a formally empty shell has one too.", "Energies are from the Fermi level, and states are counted down to −12 eV, or −17 for Sc 3d. A shell may have gaps between its marks, so its centre is a mean and needn't be a level. Weight in a distant band can pull a mark far out, and the centre too.", "Densities of states are of both spins, and are converged to about 5%, except beside narrow peaks and in dips. Those at the Fermi level are averaged over about 0.1 eV, so beside a steep edge they take in its tail.", "The rest of the states lies in shells that aren't named, such as most elements' outer s, or in no orbital, as between the atoms. Most metals' empty p shells aren't projected on, so their neighbours' counts and shares take in part of that weight.", "The d shell of Sc is wide enough to take in part of the neighbours' states, so its weight in the filled states and at the Fermi level can be too high."], "caution": "The crystal's structure or ground state is in some doubt; see the notes after the results.", "values": {"filled_shells": {"Sc 3d": {"electrons_per_atom": 1.8, "centre_eV": -1.81, "lower_mark_eV": -3.2, "upper_mark_eV": -0.4}, "Ru 4d": {"electrons_per_atom": 7.6, "centre_eV": -1.63, "lower_mark_eV": -3.0, "upper_mark_eV": -0.4}}, "states_at_the_fermi_level_per_eV_per_atom": 0.91, "mean_states_per_eV_per_atom_in_ranges_from_the_fermi_level": {"−1.5 to 0 eV": 1.51, "−0.3 to 0 eV": 1.22, "0 to 0.3 eV": 0.75, "0 to 1.5 eV": 0.39}, "shares_at_the_fermi_level_percent": {"Ru 4d": 67, "Sc 3d": 16, "the rest": 17}, "states_at_the_fermi_level_per_eV_per_atom_of_its_element": {"Sc 3d": 0.36, "Ru 4d": 1.22}}, "structure": {"cell": {"a": 3.19, "c": 15.773}, "sites": [["Sc", "2g", 0, 0, 0.1958], ["Sc", "2g", 0, 0, 0.3988], ["Mg", "1a", 0, 0, 0], ["Ru", "1d", 0.5, 0.5, 0.5], ["Ru", "2h", 0.5, 0.5, 0.0977], ["Ru", "2h", 0.5, 0.5, 0.2976]], "relaxed_in": "r²SCAN", "starting_structure": "a calculated one from the Alexandria database"}, "ground_state": {"method": "r²SCAN", "program": "our DFT code", "energy_above_hull_meV_per_atom": 82, "magnetic_order": "antiferromagnetic", "kind_of_order_is_decided_in_this_method": false}, "notes_on_the_results": {"notes": ["Within 1.5 eV of the Fermi level the density of states, per eV and atom and averaged over about 0.1 eV, is highest (1.72) at −0.90 eV. Within 1.5 eV of the Fermi level it is lowest (0.14) at +1.40 eV.", "The remaining notes are on the crystal's structure and ground state.", "The magnetic order is undecided, since the lowest states are too close to rank with confidence. DFT often gives a metal weak moments that the real one lacks, so this one's may not be real."]}, "run_times": {"this_property": ["Our DFT code, r²SCAN single point with density of states (20 atoms, 363 k-points, 1,323-point k-mesh for the density of states, spin-polarised): 1.8 min on 16 vCPUs (Intel Xeon)."]}}